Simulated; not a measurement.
{"formula": "Ba2IrO4", "space_group": "I4/mmm", "property": "phonon-limited electrical resistivity", "method": {"name": "An attempt at harmonic phonons and their coupling to each spin's electrons by linear response in PBEsol, without spin–orbit coupling", "program": "dft", "known_error": "It leaves out magnons and disorder of the spins, and in our tests it gave 0.24 to 0.79 times the measured resistivities of seven magnets that are ordered at 300 K, and Fe's current a polarisation of 21%, against 77% measured in a film (arXiv:2412.20531)."}, "notes": ["It's in PBEsol since the DFT code's linear response in r²SCAN doesn't take magnets.", "The remaining notes are on the crystal's structure and ground state.", "Without a U, r²SCAN can turn an insulating oxide or halide with moments into a metal.", "The magnetic orders were compared without spin–orbit coupling, which is strong on Ir, and can change which is lowest.", "r²SCAN can give a metal moments that are too large, or that the real one lacks, and can choose the wrong order."], "caution": "The crystal's structure or ground state is in some doubt; see the notes after the results.", "values": {"resistivity_300K_microohm_cm": null}, "structure": {"cell": {"a": 4.011, "c": 13.372}, "sites": [["Ba", "4e", 0, 0, 0.3546], ["Ir", "2a", 0, 0, 0], ["O", "4c", 0, 0.5, 0], ["O", "4e", 0, 0, 0.1544]], "relaxed_in": "r²SCAN", "starting_structure": "a calculated one from the Materials Project"}, "measured": ["The measured Néel temperature is 243 K, by resonant magnetic x-ray scattering, on a single crystal (Boseggia et al., arXiv:1212.5912, 2012)."], "ground_state": {"method": "r²SCAN", "program": "dft", "energy_above_hull_meV_per_atom": 14, "magnetic_order": "ferromagnetic", "kind_of_order_is_decided_in_this_method": false}, "notes_on_the_results": {"notes": ["No value is given. PBEsol loses its moments, so the response would be of another state than the ground state's. Either state may be the real one.", "The remaining notes are on the crystal's structure and ground state.", "The magnetic order is undecided, since the lowest states are too close to rank with confidence.", "Spin–orbit coupling takes the ground state's largest spin moment from 0.41 to 0.21 μB."]}, "run_times": {"this_property": ["PBEsol single point, 3 runs (7 atoms): from 8 s (100 k-points, spin-polarised) to 18 s (972 k-points, spin-polarised) on 4 vCPUs (AMD EPYC), summing to 36 s.", "PBEsol relaxation (7 atoms, 400 k-points, 6 steps): 10 s on 4 vCPUs (AMD EPYC).", "Together these used 3.1 vCPU-minutes."]}}